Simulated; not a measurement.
{"formula": "Sr2Pt2Ga", "space_group": "C2/c", "property": "orbital make-up of the electronic states", "method": {"name": "r²SCAN, with Löwdin's projections of the states", "program": "our DFT code", "known_error": "In our tests on 61 crystals, our DFT code and VASP agreed within 0.05 eV on a centre and 1 point on a share nine times in ten, but another choice of orbitals often changes a share by 10 to 60% of itself, and typically moves a centre by 0.1 eV, or by 0.3 for an early metal's d and 0.7 for a metal's p."}, "notes": ["Our DFT code projects the states on free atoms' orbitals, made orthogonal by Löwdin's method, and our own script averages over energy, so counts and shares are approximate.", "A shell's centre is the mean energy of the middle 80% of its filled states, over all its element's atoms, and its marks are the means around their 10% and 90% points. Its count includes its share of the bonds, so a formally empty shell has one too.", "Energies are from the Fermi level, and states are counted down to −12 eV, or −17 for Ga 4s and Ga 4p. A shell may have gaps between its marks, so its centre is a mean and needn't be a level. Weight in a distant band can pull a mark far out, and the centre too.", "Densities of states are of both spins, and are converged to about 5%, except beside narrow peaks and in dips. Those at the Fermi level are averaged over about 0.1 eV, so beside a steep edge they take in its tail.", "The rest of the states lies in shells that aren't named, such as most elements' outer s, or in no orbital, as between the atoms. Most metals' empty p shells aren't projected on, so their neighbours' counts and shares take in part of that weight.", "The empty d shell of Sr is projected on for the shares, and not for the counts.", "The d shell of Sr is wide enough to take in part of the neighbours' states, so its weight at the Fermi level can be too high.", "These states are calculated without spin–orbit coupling, which would split Pt 5d."], "values": {"filled_shells": {"Pt 5d": {"electrons_per_atom": 9.3, "centre_eV": -3.16, "lower_mark_eV": -4.3, "upper_mark_eV": -2.0}, "Ga 4s": {"electrons_per_atom": 1.5, "centre_eV": -6.3, "lower_mark_eV": -8.0, "upper_mark_eV": -1.3}, "Ga 4p": {"electrons_per_atom": 2.6, "centre_eV": -2.61, "lower_mark_eV": -5.0, "upper_mark_eV": -0.2}}, "states_at_the_fermi_level_per_eV_per_atom": 0.24, "mean_states_per_eV_per_atom_in_ranges_from_the_fermi_level": {"−1.5 to 0 eV": 0.39, "−0.3 to 0 eV": 0.41, "0 to 0.3 eV": 0.19, "0 to 1.5 eV": 0.48}, "shares_at_the_fermi_level_percent": {"Ga 4p": 38, "Sr 4d": 29, "Pt 5d": 17, "Ga 4s": 2, "the rest": 15}, "states_at_the_fermi_level_per_eV_per_atom_of_its_element": {"Sr 4d": 0.17, "Pt 5d": 0.1, "Ga 4s": 0.018, "Ga 4p": 0.46}}, "structure": {"cell": {"a": 10.024, "b": 5.977, "c": 8.005, "beta": 101.7}, "sites": [["Sr", "8f", 0.1497, 0.1331, 0.1482], ["Pt", "8f", 0.129, 0.3681, 0.5032], ["Ga", "4e", 0, 0.6137, 0.25]], "relaxed_in": "r²SCAN", "starting_structure": "a calculated one, made by putting other elements into a structure from the Materials Project or the Crystallography Open Database and relaxing it with the learned potential PET-OMat"}, "ground_state": {"method": "r²SCAN", "program": "our DFT code", "energy_above_hull_meV_per_atom": 0, "magnetic_order": "none"}, "notes_on_the_results": {"notes": ["Within 1.5 eV of the Fermi level the density of states, per eV and atom and averaged over about 0.1 eV, is highest (0.70) at +1.10 eV. Within 1.5 eV of the Fermi level it is lowest (0.17) at +0.10 eV."]}, "run_times": {"this_property": ["Our DFT code, r²SCAN single point with density of states, 2 runs (10 atoms, 245 k-points, 1,521-point k-mesh for the density of states): 50 to 98 s each on 16 vCPUs.", "Of these, the runs added for the analysis of the shells (methods run: r²SCAN) used 26 vCPU-minutes.", "Of these, the runs added for the analysis of the Fermi level (methods run: r²SCAN) used 13 vCPU-minutes.", "A calculation may also rest on runs that weren't added for it."]}}